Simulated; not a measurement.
{"film": "W", "face": "W(110)", "precursor": "WCl5", "co_reactants": ["O2", "NH3"], "about": "A calculated cycle of thermal atomic layer deposition (ALD), in growth on one face of the film itself, so it says nothing of nucleation on another material. Its values are calculated, and use a measurement only where they say so. The precursor and the process may never have been tried, and volatility wasn't calculated. * marks an adsorbed species, (g) a gas and (s) a solid. Formulas show which atoms are joined, and no multiple bonds.", "caveat": "In rev-vdW-DF2's tests of this slab with Cl, CO and an adatom, a finer k-mesh than the energies' moved an energy of adsorption by up to 0.04 eV (2.1%), a wider cell (where the site was the same) by 0.010 eV (0.5%), and more held layers by 0.02 eV (0.8%), where the percentages are of those energies' mean size.", "series": ["Thermal ALD on W(110) with O2 and then NH3, in which the metal's precursor changes", "Thermal ALD on W(110) from WCl5, in which the co-reactant changes", "Thermal ALD from WCl5 and O2 and then NH3, in which the film or its face changes"], "conditions": "WCl5 at 10 Pa for 2 s, then O2 at 100 Pa for 10 s, then NH3 at 100 Pa for 10 s, each followed by 5 s in vacuum.", "method": {"slab": "The slab was cut from the crystal at rev-vdW-DF2's lattice (a = 3.172 Å), and is 6.7 Å thick, with its lowest 50% of atoms held.", "dft": "Plane-wave PAW DFT in our DFT code. Each adsorbed fragment and each step was calculated alone on a slab about 11 to 14 Å wide. Learned potentials proposed poses and paths, and rev-vdW-DF2 gave the structures and the adsorbates' harmonic vibrations. r²SCAN+rVV10, optB88-vdW and RPBE are single points on those. optB88-vdW is close kin to rev-vdW-DF2, so their agreement shows little. RPBE has no dispersion, and can leave a molecule unbound on those structures, which acts as a false barrier to its landing, so its kinetics means little for bulky precursors.", "network": "The steps were listed by rule: the loss of each ligand, the scissions of small fragments, chosen transfers of H and of ligands, and the ways to volatile products. A step outside that list may be faster. A metal complex or silane that any of our cycles doses is taken only in the pose in which it lands, even where a step makes it on the face. Some have a form that is lower by 0.2 to about 2 eV, so such a step can be far too slow.", "rates": "Harmonic transition-state theory, on the adsorbates' own modes less a saddle's lowest, with those under 50 cm⁻¹ raised to that, and ideal gases with their full entropy. There's no tunnelling, and equivalent paths count once. Diffusion and a molecule's landing in its adsorbed state are assumed to have no barrier. An atom joins or leaves a solid, with no barrier, as a bare adatom. On a flat face a lone one usually lies well above the solid, so the last ligand may leave more easily at a real step or island. A metal atom can also do so with one of the face's O, as at a kink, and in a further run with one halogen. Either can give etching, which may or may not be real. Where DFT's layers of a compound film's own elements, or of Al or Zn, gather into islands, atoms also pass straight between those and the solids, which can speed etching as well as growth, though a step's values are a lone adatom's. Other atoms first have to leave theirs.", "simulation": "Our own mean-field rate equations, with 15 sites a nm² and nothing fitted to measurements, ran from the clean face for up to 100 cycles. Residues can go on building up for thousands, so even a growth that isn't marked as still changing may later fall, or stop. By-products never return, one with a metal, Si or B but no C or H leaves no faster than its vapour pressure in that functional allows (where it isn't also a reactant, and the calculated solids and 100 Pa of O2 can make it up; RPBE's is often many powers of ten above the others', and can give false etching), and the face keeps its structure. In a cycle, residues stay on top and block the face, and a solid that their chemical potentials favour is only noted. The precursor was also run by itself, on the steps that all its cycles on this face share, and once more with its metal's carbides, nitrides, oxides and phosphides free to grow and one atomic layer of the film within reach. Any carbon of its own can also become graphite, with no barrier, in a third such run, and in no other. In those three its own O, and its N except on a nitride, are crowded as its other fragments are. No other solid has a surface of its own, so the model can miss the growth of an oxide that ends a real window. The cycles ended sooner only where they repeated exactly, or were very slow to integrate. Any others are marked as still changing if their deposit varied by over 5% plus 0.005 atoms a nm² in the last 30, unless they swing. A swing's mean can depend on the time steps. Bare foreign adatoms that are under 1e-20 a site name no solid, unless the face also holds islands of them, or bare carbon chains.", "crowding": "A fragment's binding weakens as in DFT's layers of it, or of one with the same two or more atoms other than H, and steeply beyond the densest, which a small cell can make too sharp for a large ligand. Any other, and NH3, is raised by the layer's spreading pressure times its van der Waals footprint, and if it's volatile by at most its binding. Any attraction in DFT's layers is left out, unless single atoms gather into islands. A gas with a calculated vapour pressure counts as volatile above 1e-4 Pa, a sharp switch that can itself start or stop the growth. Only this cycle's own layers lend their curves, so another cycle on this face may crowd the same fragment differently. A molecule that may lie on top of the layer takes almost no room, so one that evaporates slowly can pile up past a layer. A metal complex's saddle is raised as its reactants are, and any other by the mean of its two sides. There are no hydrogen bonds between unlike species, so NH3 and H2O are hindered too much. In 5678 of our rev-vdW-DF2 calculations of a fragment or a saddle in a layer of another, made after this rule was chosen, the mean rise was 0.52 eV, and 0.80 eV by this rule, whose mean error was 0.50 eV (77% of the rises' mean size). 40% of those layers were of O, CO, Cl or F, and 75% on pure metals. A full layer can jam, since a step's products need their whole size in it, which can give a false lack of growth. Growth can be very sensitive to those sizes: making one residue 7% smaller cut one cycle's a hundredfold, and giving fragments that differ only in H their own sizes, in place of one, moved some onsets by over 200 K, in several functionals alike. The model also assumes that H crowds only H, that bare metal atoms crowd only each other, that a co-reactant's own O, N, halogen, Si, B, Al or Zn species crowd only each other (but for O beside a halide or oxide precursor), and that all the rest crowd each other. In DFT's layers those groups do crowd each other. The assumption stands in for a real layer's defects and for reactions on top of it, so the groups' amounts can add up to more than a real face holds. One further run has a single group."}, "checks_against_measurements": ["This model missed our pass mark against published processes (70% of each outcome right, and temperatures within 50 K, better than guessing their median and 75% in order). So did an earlier version, whose cases guided its changes. It ran at its own doses, on flat faces, and is fitted to no case, but wasn't built blind to any. Growth counted, self-limited or not, at any temperature that the paper tried, unless one foreign solid stayed favoured. The figures are rev-vdW-DF2's. Its new cases are too few for a pass. Of 6 processes that grew the metal, it grew it in 3, but all of those are just old cases with one more dose. In 6 that grew an oxide or a nitride, it grew no metal, but nothing else either. For 7 precursors, its temperatures of decomposition were a mean 219 K from the published ones (42% of the absolute temperature; +162 K with its sign), or 120 K (23%; +40 K) if their carbon can become graphite, against 85 K for guessing their median. Many of the published ones are only upper bounds, and one is disputed. On the old cases, which are no test of the changes, it grew the metal in 19 of the 24 that did (RPBE in 4, and rev-vdW-DF2 in 2 if every adsorbate crowds every other), and wrongly in 3 of the 11 that didn't. It was off by 78 K (16%; +58 K) in 18 lowest reported temperatures of growth, against 47 K for guessing, and by 267 K (50%; +255 K) in 8 of decomposition, or 126 K (24%; +37 K) with graphite, against 86 K. Temperatures outside 50 to 650 °C count as those ends, and without graphite 9 of the 15 precursors didn't decompose below 650 °C. Most of the processes that grew the metal burn the ligands of Ru, Rh or Ir, and none confirms the model's growth from a chloride, or of a silicide or an aluminide.", "The model also missed our pass mark on published processes for Co, Cu, Ni, Pt, W and four nitrides, with no silicide or aluminide among them. They were listed beforehand, but the model was then changed after runs on closely related cycles, and a few weren't calculated. In rev-vdW-DF2 it grew the metal in 13 of 15 that did (7 if every adsorbate crowds every other, and 4 in RPBE), though two of those were only a Cu precursor's own decomposition. The count stayed at 13 until more of nitrogen's steps were added, which made it 14, but that came after these results had been seen, so the gain is no test. It grew the metal in just 2 of 12 more that had been set aside as poorer tests. It grew a conducting nitride in 2 of 10 that did, and only from 450 °C. Of 28 that gave an oxide, another nitride or nothing, it wrongly grew the conductor in 11 (4 with that crowding), and nothing in 14. With O₂ or O₃ as the only co-reactant, all 12 processes of Co, Cu, Ni and W really gave oxides, but it gave the metal in 7. It was off by a mean 122 K (23% of the absolute temperature; +89 K with its sign) in 11 lowest reported temperatures of growth, most of all on the nitrides, against 79 K for guessing their median. In 11 temperatures of decomposition, many only bounds and none on Cu or Ni, it was off by 264 K (51%; +264 K), or 135 K (26%; +84 K) with graphite, against 66 K. Those figures count as 650 °C the 2 that didn't grow below that, and the 7 that didn't decompose (1 with graphite).", "Against the tabulated enthalpies of 26 whole reactions of 12 precursors (halides, carbonyls and RuO₄), for each molecule of precursor, the mean absolute error was 1.57 eV (47% of the mean size) in rev-vdW-DF2, 1.59 (47%) in r²SCAN+rVV10, 1.94 (57%) in optB88-vdW and 1.76 (52%) in RPBE. Every one was too far uphill in every method, so the methods' spread doesn't show this error. VASP repeated three of them in all but RPBE, and was a further 0.05 to 0.36 eV uphill (2% to 13% of the error). In rev-vdW-DF2, 93 differences between them of over 0.3 eV (5.1 on average) were 15% off, and 95% had the right sign. So rev-vdW-DF2 missed our pass mark (0.5 eV and 15%). For 3 that burn two precursors' ligands, the mean absolute error was 5.53 eV (8.9% of the mean size) in rev-vdW-DF2, 4.46 (7.1%) in r²SCAN+rVV10, 5.67 (9.1%) in optB88-vdW and 4.88 (7.8%) in RPBE. So rev-vdW-DF2 missed our pass mark (the same).", "Against 15 barriers of small molecules on Ru, Rh, Ir and NiAl, derived from measurements (three are those of functionals that match molecular beams, one of them RPBE), the mean absolute error was 0.41 eV (46% of the mean size) in rev-vdW-DF2, 0.50 (55%) in r²SCAN+rVV10, 0.35 (39%) in optB88-vdW and 0.16 (18%) in RPBE. On average rev-vdW-DF2 put the 7 from the gas 0.56 eV (77%) too low, the 5 splittings on the surface 0.29 eV (31%) too low and the 3 recombinations 0.28 eV (22%) too high. In rev-vdW-DF2, 29 differences between them of over 0.2 eV (0.87 on average) were 58% off, and 86% had the right sign. So rev-vdW-DF2 missed our pass mark (0.2 eV and 25%, with differences under 50% off and 85% right in sign). RPBE met it. Trends between faces are barely tested. No measured case had a halogen, a precursor or a large ligand, or was on Mo or a silicide.", "Against 9 binding energies of H, O and small molecules on Ru, Rh and Ir, derived from measurements, the mean absolute error was 0.33 eV (29% of the mean size) in rev-vdW-DF2, 0.49 (43%) in r²SCAN+rVV10, 0.33 (29%) in optB88-vdW and 0.29 (25%) in RPBE. In rev-vdW-DF2, all of them were too strong. RPBE's error is mostly that of NH₃ and two alkanes, which it binds too weakly or not at all. In rev-vdW-DF2, 7 differences between them of over 0.2 eV (0.61 on average) were 25% off, and 100% had the right sign. So rev-vdW-DF2 missed our pass mark (0.2 eV and 25%, with differences under 50% off and 85% right in sign). Trends between faces are barely tested. No measured case had a halogen, a precursor or a large ligand, or was on Mo or a compound."], "this_network": {"fragments": 35, "steps": {"with a saddle": 47, "with no saddle on their lowest proposed path": 3, "with an estimated top": 4, "dropped, since a fragment of theirs falls apart by itself": 1}, "layers": 9}, "how_steps_are_given": "Each functional's list is the reaction energy and the barrier (electronic, in eV), and log10 of the rate constant per second at 200, 300 and 400 °C. All are for the bare face, and count from reactants that lie apart, so crowding changes them. A rate is the constant times each reactant's coverage, and a landing's is for one site at its dose's pressure. The bonds and the prefactor are rev-vdW-DF2's, and the prefactor goes with the electronic barrier at 300 °C. The lists of fastest steps rank only scissions, chosen transfers and desorption, and not additions or most other reverse steps, which may be faster.", "cycle": {"simulation": "rev-vdW-DF2's at 400 °C", "outcome": "no growth of W, with solid W17O47 favoured", "route": "A closed route for one unit of film, which doesn't run at any useful rate. It's pieced together from the commonest steps in any of that simulation's cycles, with a preference for taking up a co-reactant and for ordinary by-products. On balance this route takes up no O2.", "net": {"reaction": "WCl5(g) + 5/3 NH3(g) → W(s) + 5/6 N2(g) + 5 HCl(g)", "electronic energy, and free energy at 200, 300 and 400 °C with each gas at 1 bar, in eV": {"rev-vdW-DF2": [2.11, -0.31, -0.71, -1.12], "r²SCAN+rVV10": [2.41, -0.01, -0.4, -0.81], "optB88-vdW": [2.36, -0.06, -0.46, -0.86], "RPBE": [1.88, -0.55, -0.94, -1.35]}, "agreement": "The functionals agree on the sign at 300 °C, where they differ by up to 0.54 eV, or 86% of its mean size.", "by_other_methods": {"about": "Enthalpy at 298 K, partly from measurement. The gases and the solid's free atoms are in each method, in Gaussians, with rev-vdW-DF2's vibrations. The atoms condense by their elements' measured enthalpies of sublimation (CRC Handbook, 2000), and a compound forms from its elements in rev-vdW-DF2. It has no spin–orbit coupling, whose lowering of a heavy atom would put deposition further downhill. No rate or simulation uses it. Against the tabulated enthalpies of 12 reductions of gaseous halides and oxides by H₂, the mean absolute error was 0.46 eV (20% of the mean size) in ωB97M-V, 0.55 (23%) in ωB97M(2) and 0.35 (15%) in CCSD(T). So ωB97M-V missed our pass mark (0.5 eV and 15%). On the 26 reactions by which the slabs' methods were checked, the mean absolute error was 0.72 eV (21% of the mean size) in ωB97M-V, 0.85 (25%) in ωB97M(2) and 0.32 (9.4%) in CCSD(T). On the 3 that burn ligands, the mean absolute error was 1.68 eV (2.7% of the mean size) in ωB97M-V, 1.68 (2.7%) in ωB97M(2) and 0.32 (2.1%) in CCSD(T) (on the 1 that gave a value). No scored case had Rh or Ir.", "enthalpy_at_25_°C_eV": {"CCSD(T)": 0.68, "ωB97M-V": 0.7, "ωB97M(2)": 1.1}}}, "doses": [{"dose": "WCl5", "sum": "WCl5(g) + 5 H* → W(s) + 5 HCl(g)", "steps": [{"step": "WCl5(g) → WCl5*", "rev-vdW-DF2": [-5.7, 0.0, 3.6, 3.6, 3.6], "r²SCAN+rVV10": [-6.14, 0.0, 3.6, 3.6, 3.6], "optB88-vdW": [-5.54, 0.0, 3.6, 3.6, 3.6], "RPBE": [-3.6, 0.0, 3.6, 3.6, 3.6]}, {"step": "WCl5* → WCl4* + Cl*, with no saddle by assumption", "note": "Many starts of WCl5* fell apart as they relaxed on the learned potential PET-MAD, so the simulation lets it split and rejoin with no saddle, beside any path that has one. DFT didn't test that.", "reaction_energy_eV": {"rev-vdW-DF2": -0.87, "r²SCAN+rVV10": -0.96, "optB88-vdW": -0.84, "RPBE": -0.74}}, {"step": "WCl4* → WCl3* + Cl*", "note": "In DFT further bonds parted beyond its top.", "rev-vdW-DF2": [-0.52, 0.02, 12.6, 12.6, 12.6], "r²SCAN+rVV10": [-0.58, 0.0, 12.8, 12.8, 12.8], "optB88-vdW": [-0.53, 0.03, 12.5, 12.5, 12.6], "RPBE": [-0.84, 0.07, 12.1, 12.2, 12.3], "bonds_at_the_saddle": "W–Cl 2.79 Å", "log10_prefactor": 12.8}, {"step": "WCl3* → WCl2* + Cl*", "rev-vdW-DF2": [-0.89, 0.41, 8.5, 9.3, 9.8], "r²SCAN+rVV10": [-1.0, 0.43, 8.3, 9.1, 9.6], "optB88-vdW": [-0.84, 0.41, 8.5, 9.3, 9.8], "RPBE": [-0.68, 0.56, 6.9, 7.9, 8.6], "bonds_at_the_saddle": "W–Cl 2.46 Å", "log10_prefactor": 12.8}, {"step": "WCl2* → WCl* + Cl*", "rev-vdW-DF2": [0.08, 0.74, 5.3, 6.7, 7.7], "r²SCAN+rVV10": [-0.05, 0.8, 4.7, 6.2, 7.3], "optB88-vdW": [0.09, 0.75, 5.3, 6.7, 7.7], "RPBE": [-0.1, 0.79, 4.8, 6.3, 7.3], "bonds_at_the_saddle": "W–Cl 3.09 Å", "log10_prefactor": 13.2}, {"step": "WCl* → W* + Cl*", "rev-vdW-DF2": [-0.03, 0.47, 7.5, 8.4, 9.0], "r²SCAN+rVV10": [-0.03, 0.55, 6.6, 7.6, 8.3], "optB88-vdW": [0.03, 0.49, 7.3, 8.2, 8.8], "RPBE": [0.32, 0.77, 4.3, 5.7, 6.7], "bonds_at_the_saddle": "W–Cl 2.92 Å", "log10_prefactor": 12.5}, {"step": "W* → W(s)", "reaction_energy_eV": {"rev-vdW-DF2": -1.3, "r²SCAN+rVV10": -1.36, "optB88-vdW": -1.22, "RPBE": -1.2}}, {"step": "HCl* → HCl(g)", "times": "5", "rev-vdW-DF2": [0.34, 0.34, 10.9, 11.4, 11.7], "r²SCAN+rVV10": [0.43, 0.43, 10.0, 10.6, 11.1], "optB88-vdW": [0.35, 0.35, 10.8, 11.3, 11.6], "RPBE": [-0.07, 0.0, 13.0, 13.1, 13.1], "log10_prefactor": 14.4}, {"step": "Cl* + OH* → HCl* + O*", "times": "5", "note": "Its lowest proposed path had no saddle. Any further barrier is the height of a pose on that path over the lowest one.", "rev-vdW-DF2": [1.09, 1.09, 3.8, 5.6, 6.7], "r²SCAN+rVV10": [1.23, 1.23, 2.3, 4.3, 5.6], "optB88-vdW": [1.05, 1.05, 4.2, 5.9, 7.0], "RPBE": [0.88, 0.88, 5.2, 6.6, 7.5], "log10_prefactor": 15.1}, {"step": "H* + O* → OH*", "times": "5", "rev-vdW-DF2": [1.28, 1.82, -5.5, -2.1, 0.2], "r²SCAN+rVV10": [1.41, 1.96, -6.9, -3.3, -0.8], "optB88-vdW": [1.27, 1.85, -5.8, -2.4, 0.0], "RPBE": [1.29, 1.79, -5.1, -1.8, 0.5], "bonds_at_the_saddle": "O–H 1.16 Å", "log10_prefactor": 13.9}]}, {"dose": "NH3", "sum": "5/3 NH3(g) → 5/6 N2(g) + 5 H*", "steps": [{"step": "NH3(g) → NH3*", "times": "5/3", "rev-vdW-DF2": [-1.21, 0.0, 5.3, 5.2, 5.2], "r²SCAN+rVV10": [-1.33, 0.0, 5.3, 5.2, 5.2], "optB88-vdW": [-1.2, 0.0, 5.3, 5.2, 5.2], "RPBE": [-0.76, 0.0, 5.3, 5.2, 5.2]}, {"step": "NH3* + N* → NH2* + NH*", "times": "5/3", "rev-vdW-DF2": [-0.66, 0.54, 7.7, 8.4, 8.9], "r²SCAN+rVV10": [-0.66, 0.58, 7.2, 8.0, 8.6], "optB88-vdW": [-0.64, 0.56, 7.4, 8.2, 8.7], "RPBE": [-0.48, 0.65, 6.5, 7.4, 8.1], "bonds_at_the_saddle": "N–H 1.23 Å, N–H 1.42 Å", "log10_prefactor": 13.1}, {"step": "NH2* → NH* + H*", "times": "5/3", "rev-vdW-DF2": [-0.98, 0.58, 9.0, 9.8, 10.3], "r²SCAN+rVV10": [-1.17, 0.51, 9.7, 10.3, 10.8], "optB88-vdW": [-0.92, 0.66, 8.1, 9.0, 9.7], "RPBE": [-0.89, 0.66, 8.2, 9.1, 9.7], "bonds_at_the_saddle": "N–H 1.23 Å", "log10_prefactor": 14.8}, {"step": "NH* → H* + N*", "times": "10/3", "rev-vdW-DF2": [-0.22, 1.24, 1.7, 3.7, 5.2], "r²SCAN+rVV10": [-0.34, 1.28, 1.3, 3.4, 4.9], "optB88-vdW": [-0.2, 1.29, 1.2, 3.3, 4.8], "RPBE": [-0.24, 1.24, 1.7, 3.7, 5.2], "bonds_at_the_saddle": "N–H 1.36 Å", "log10_prefactor": 14.7}, {"step": "2 N* → N2*", "times": "5/6", "rev-vdW-DF2": [2.17, 2.52, -13.3, -8.6, -5.3], "r²SCAN+rVV10": [2.31, 2.74, -15.6, -10.6, -7.0], "optB88-vdW": [2.24, 2.54, -13.4, -8.8, -5.5], "RPBE": [2.15, 2.49, -12.9, -8.3, -5.1], "bonds_at_the_saddle": "N–N 1.79 Å", "log10_prefactor": 13.5}, {"step": "N2* → N2(g)", "times": "5/6", "rev-vdW-DF2": [1.7, 1.7, -1.6, 1.5, 3.6], "r²SCAN+rVV10": [2.02, 2.02, -5.1, -1.4, 1.2], "optB88-vdW": [1.55, 1.55, 0.0, 2.8, 4.8], "RPBE": [0.9, 0.9, 6.9, 8.5, 9.7], "log10_prefactor": 16.4}]}]}, "competing_reactions": {"fastest_steps_of_each_reactant_and_ligand": {"WCl5*": [{"step": "WCl5* → WCl4* + Cl*, with no saddle by assumption", "values": "as above"}, {"step": "WCl5* → WCl4* + Cl*", "rev-vdW-DF2": [-0.87, 0.1, 11.7, 11.9, 12.0], "r²SCAN+rVV10": [-0.96, 0.07, 12.1, 12.2, 12.3], "optB88-vdW": [-0.84, 0.11, 11.6, 11.8, 12.0], "RPBE": [-0.74, 0.13, 11.4, 11.6, 11.8], "bonds_at_the_saddle": "W–Cl 2.78 Å", "log10_prefactor": 12.8}, {"step": "WCl5* + H* → WCl4* + HCl*", "note": "Its top isn't a converged saddle, but is held where a learned potential's was.", "rev-vdW-DF2": [1.51, -5.0], "r²SCAN+rVV10": [1.68, 2.44, -10.7, -6.0, -2.8], "optB88-vdW": [1.48, 2.29, -9.0, -4.7, -1.6], "RPBE": [1.44, 2.26, -8.7, -4.4, -1.4], "log10_prefactor": 15.4}, {"step": "WCl5* → WCl5(g)", "rev-vdW-DF2": [5.7, 5.7, -41.7, -31.3, -24.0], "r²SCAN+rVV10": [6.14, 6.14, -46.4, -35.2, -27.3], "optB88-vdW": [5.54, 5.54, -40.0, -29.9, -22.8], "RPBE": [3.6, 3.6, -19.3, -12.8, -8.3], "log10_prefactor": 18.8}], "O2*": [{"step": "O2* → 2 O*, with no saddle by assumption", "note": "Many starts of O2* fell apart as they relaxed on the learned potential PET-MAD, so the simulation lets it split and rejoin with no saddle, beside any path that has one. DFT didn't test that.", "reaction_energy_eV": {"rev-vdW-DF2": -6.97, "r²SCAN+rVV10": -7.58, "optB88-vdW": -6.98, "RPBE": -6.43}}, {"step": "O2* → 2 O*", "rev-vdW-DF2": [-6.97, 0.11, 11.4, 11.6, 11.7], "r²SCAN+rVV10": [-7.58, 0.09, 11.6, 11.8, 11.9], "optB88-vdW": [-6.98, 0.1, 11.5, 11.6, 11.8], "RPBE": [-6.43, 0.18, 10.6, 10.9, 11.2], "bonds_at_the_saddle": "O–O 1.30 Å", "log10_prefactor": 12.5}, {"step": "O2* → O2(g)", "rev-vdW-DF2": [1.62, 1.62, -0.9, 2.0, 4.0], "r²SCAN+rVV10": [1.41, 1.41, 1.3, 3.8, 5.5], "optB88-vdW": [1.65, 1.65, -1.2, 1.7, 3.7], "RPBE": [1.17, 1.17, 3.9, 5.9, 7.3], "log10_prefactor": 16.2}], "NH3*": [{"step": "NH3* + N* → NH2* + NH*", "values": "as above"}, {"step": "NH3* → NH2* + H*", "rev-vdW-DF2": [-0.87, 0.86, 4.8, 6.1, 7.0], "r²SCAN+rVV10": [-1.01, 0.85, 4.9, 6.1, 7.0], "optB88-vdW": [-0.84, 0.92, 4.1, 5.5, 6.5], "RPBE": [-0.72, 1.0, 3.3, 4.8, 5.9], "bonds_at_the_saddle": "N–H 1.33 Å", "log10_prefactor": 13.6}, {"step": "NH3* → NH3(g)", "rev-vdW-DF2": [1.21, 1.21, 3.5, 5.5, 6.9], "r²SCAN+rVV10": [1.33, 1.33, 2.2, 4.4, 6.0], "optB88-vdW": [1.2, 1.2, 3.6, 5.6, 7.0], "RPBE": [0.76, 0.76, 8.3, 9.5, 10.3], "log10_prefactor": 16.2}]}, "the_precursor_alone": {"about": "One dose and purge of the precursor on the clean face at 400 °C, in rev-vdW-DF2's simulation.", "gases_given_off_less_taken_up_per_nm2": {"WCl5(g)": -5.9, "WCl4(g)": 4.0, "Cl2(g)": 1.4}, "left_on_each_nm2": {"Cl*": 10}, "doubt": "For its gases to leave at 400 °C, the model's crowding has to weaken their binding: WCl4's by at least 2.8 eV and Cl2's by at least 3.4 eV. On a real face they may stay, or react in another way.", "one_of_its_routes": "WCl5(g) → WCl4(g) + Cl*", "steps": [{"step": "WCl5(g) → WCl5*", "values": "as above"}, {"step": "WCl5* → WCl4* + Cl*, with no saddle by assumption", "values": "as above"}, {"step": "WCl4* → WCl4(g)", "rev-vdW-DF2": [5.45, 5.45, -38.6, -28.6, -21.7], "r²SCAN+rVV10": [5.6, 5.6, -40.1, -29.9, -22.8], "optB88-vdW": [5.3, 5.3, -36.9, -27.3, -20.5], "RPBE": [3.36, 3.36, -16.3, -10.2, -6.0], "log10_prefactor": 19.3}]}, "by_thermodynamics": {"about": "Each reactant's most favourable overall reaction by itself or with the film, whatever its rate, among the calculated solids and this network's gases, by rev-vdW-DF2's free energy at 300 °C.", "WCl5": "none", "O2": {"reaction": "0.7234 W(s) + O2(g) → 0.04255 W17O47(s)", "electronic energy, and free energy at 200, 300 and 400 °C with each gas at 1 bar, in eV": {"rev-vdW-DF2": [-6.19, -5.28, -5.1, -4.92], "r²SCAN+rVV10": [-6.32, -5.42, -5.24, -5.06], "optB88-vdW": [-6.47, -5.56, -5.38, -5.2], "RPBE": [-5.42, -4.51, -4.33, -4.15]}, "agreement": "The functionals agree on the sign at 300 °C, where they differ by up to 1.05 eV, or 21% of its mean size."}, "NH3": {"reaction": "2 W(s) + NH3(g) → W2N(s) + 3/2 H2(g)", "electronic energy, and free energy at 200, 300 and 400 °C with each gas at 1 bar, in eV": {"rev-vdW-DF2": [0.04, -0.4, -0.43, -0.46], "r²SCAN+rVV10": [0.22, -0.22, -0.25, -0.29], "optB88-vdW": [-0.04, -0.48, -0.51, -0.54], "RPBE": [0.71, 0.27, 0.24, 0.21]}, "agreement": "The functionals disagree on the sign at 300 °C, where they differ by up to 0.75 eV, or 210% of its mean size."}}, "decomposition_in_the_gas": {"method": "Single points in Gaussian bases in our DFT code, on PBE0-D3(BJ) structures, for the single steps that a search with the learned potential OrbMol-v2 found likeliest. Saddles have transition-state theory's rates, and bonds that break without one a ceiling, from rejoining at every collision. The rates are for 10 Pa of the vapour in 100 Pa of N2, and are forward ones alone, so less is lost where the products rejoin. Surfaces, chains and routes of several steps aren't counted, and can be far faster. Against 5 measured rates of silanes' and aluminium alkyls' eliminations at high pressure, the rates were off by a mean factor of 18.1 in ωB97M-V, 19.8 in PBE0-D3(BJ) and 86.0 in r²SCAN-D4. As free-energy barriers, in ωB97M-V, 8 differences between them of over 0.2 eV (0.68 on average) were 29% off, and 100% had the right sign. So ωB97M-V missed our pass mark (tenfold, with differences under 50% off and 85% right in sign). No transition metal's rate was checked, nor the slowing at low pressure. These rates aren't in the simulation.", "WCl5": {"fastest_at_400_°C": "WCl5 → WCl4 + Cl", "log10 of a ceiling on the calculated channels' forward rate per second at 200, 300 and 400 °C": {"ωB97M-V": [-11.3, -6.5, -3.4], "PBE0-D3(BJ)": [-12.7, -7.7, -4.2], "r²SCAN-D4": [-14.1, -8.8, -5.2], "ωB97M(2)": [-12.9, -7.8, -4.4], "CCSD(T)": [-11.7, -6.9, -3.6]}}, "O2": {"fastest_at_400_°C": "O2 → 2 O", "log10 of a ceiling on the calculated channels' forward rate per second at 200, 300 and 400 °C": {"ωB97M-V": [-48.3, -38.7, -32.0], "PBE0-D3(BJ)": [-49.1, -39.4, -32.5], "r²SCAN-D4": [-51.4, -41.2, -34.1], "ωB97M(2)": [-47.9, -38.4, -31.7], "CCSD(T)": [-45.8, -36.6, -30.2]}}, "NH3": {"fastest_at_400_°C": "NH3 → NH2 + H", "log10 of a ceiling on the calculated channels' forward rate per second at 200, 300 and 400 °C": {"ωB97M-V": [-38.2, -29.6, -23.6], "PBE0-D3(BJ)": [-36.8, -28.6, -22.7], "r²SCAN-D4": [-36.3, -28.1, -22.3], "ωB97M(2)": [-38.4, -29.8, -23.8], "CCSD(T)": [-37.9, -29.4, -23.5]}}}}, "simulated_growth": {"about": "Simulated every 25 °C. Growth is the metal's atoms a nm² in the last cycle, and counts from 0.15. It's unlimited, as in chemical vapour deposition, if it's over 30 or if a dose of the precursor by itself still deposits over a quarter as much after 200 to 1,900 s of it, on the shared steps, which lack any traps or routes that this cycle's add. That deposit may then still be changing, by tenfold or more. What one reactant deposits otherwise is named at about that share, and etching is a net loss of the metal. Such rates assume an endless supply of gas. Self-limited growth needn't be saturated, since the cycle may clear the residues that stop a reactant by itself. A window is where growth is self-limited, the metal's share of the deposit is within 9 at.% of the film's, the precursor doesn't go on depositing with its residues, and no foreign solid is named. One is named only if it's favoured at the end of every dose (in unlimited growth, of the precursor's), among the elements and the incomplete set of compounds, nearly all binary, that were calculated. The face also has to hold over one atom a nm² of each of its foreign elements, even if only in whole ligands, so a solid may be favoured within a window too. Of several, the one that gains most for each of its atoms is named, though another may be more stable. All four functionals put every checked deposition from a halide, a carbonyl or RuO4 too far uphill, by about half of its enthalpy's mean size, so a lack of growth, or etching, may be false even where they agree.", "doubt": "WCl4 leaves as fast as its vapour pressure in the model allows at 125 °C in rev-vdW-DF2; 75 °C in r²SCAN+rVV10; 150 °C in optB88-vdW. That rate is an upper bound, and the pressure can be several powers of ten off, so any etching, onset or end of growth there is unsure. Near or below the simulated amounts of NH*, N* and O*, DFT's layers rebuild the face or react, so their saturation is unsure, and a real face may go on reacting.", "rev-vdW-DF2": {"outcomes": {"50 to 650 °C": "no growth of W, with solid W17O47 favoured"}, "°C": [100, 150, 200, 250, 300, 350, 400], "W in a cycle": [0, 0, 0, 0, 0, 0, 0], "W from the precursor alone": [0, 0, 0, 0, 0, 0, 0], "at_400_°C_where_the_cycles_give_no_growth": {"left_on_each_nm2": {"O*": 19, "N*": 8.2}}}, "r²SCAN+rVV10": {"outcomes": {"50 °C": "no growth of W, with solid W17O47 favoured", "75 °C": "no growth of W, with solid WO3 favoured", "100 °C": "no growth of W, with solid W17O47 favoured", "125 °C": "no growth of W, with solid WO3 favoured", "150 to 650 °C": "no growth of W, with solid W17O47 favoured"}, "°C": [100, 150, 200, 250, 300, 350, 400], "W in a cycle": [0, 0, 0, 0, 0, 0, 0], "W from the precursor alone": [0, 0, 0, 0, 0, 0, 0], "at_400_°C_where_the_cycles_give_no_growth": {"left_on_each_nm2": {"O*": 19, "N*": 9.7}}}, "optB88-vdW": {"outcomes": {"50 to 650 °C": "no growth of W, with solid W17O47 favoured"}, "°C": [100, 150, 200, 250, 300, 350, 400], "W in a cycle": [0, 0, 0, 0, 0, 0, 0], "W from the precursor alone": [0.0057, 0.015, 0, 0, 0, 0, 0], "at_400_°C_where_the_cycles_give_no_growth": {"left_on_each_nm2": {"O*": 19, "N*": 8.2}}}, "RPBE": {"outcomes": {"50 to 125 °C": "no growth of W, with solid WO3 favoured", "150 °C": "no growth of W, with solid W17O47 favoured", "175 to 225 °C": "no growth of W, with solid WO3 favoured", "250 °C": "no growth of W, with solid W17O47 favoured", "275 to 300 °C": "no growth of W, with solid WO3 favoured", "325 to 350 °C": "no growth of W, with solid W17O47 favoured", "375 °C": "no growth of W, with solid WO3 favoured", "400 to 450 °C": "no growth of W, with solid W17O47 favoured", "475 °C": "no growth of W, with solid WO3 favoured", "500 to 650 °C": "no growth of W, with solid W17O47 favoured"}, "°C": [100, 150, 200, 250, 300, 350, 400], "W in a cycle": [0, 0, 0, 0, 0, 0, 0], "W from the precursor alone": [0, 0, 0, 0, 0, -0.014, -0.4], "at_400_°C_where_the_cycles_give_no_growth": {"left_on_each_nm2": {"O*": 14, "N*": 7.4}}}, "rev-vdW-DF2, if every adsorbate crowds every other": {"50 to 650 °C": "no growth of W, with solid W17O47 favoured"}, "rev-vdW-DF2, if a metal atom can join or leave the film with one halogen, as at a kink": {"50 to 650 °C": "no growth of W, with solid W17O47 favoured"}}, "one_simulated_cycle": {"about": "Cycle 3 of rev-vdW-DF2's simulation at 400 °C, on each nm². Only the largest amounts are given.", "doses": [{"dose": "WCl5", "gases_given_off_less_taken_up": {"N2(g)": 0.15, "O2(g)": 0.034}, "left_after_its_purge": {"O*": 19, "N*": 7.9}}, {"dose": "O2", "gases_given_off_less_taken_up": {"N2(g)": 0.13, "O2(g)": -0.12}, "left_after_its_purge": {"O*": 19, "N*": 7.7}}, {"dose": "NH3", "gases_given_off_less_taken_up": {"H2(g)": 57, "NH3(g)": -38, "N2(g)": 19, "O2(g)": 0.08}, "left_after_its_purge": {"O*": 19, "N*": 8.2}}]}, "simulated_window_up_to_400_°C": {"rev-vdW-DF2": "none", "r²SCAN+rVV10": "none", "optB88-vdW": "none", "RPBE": "none", "agreement": "No functional has one.", "rev-vdW-DF2, if every adsorbate crowds every other": "none", "rev-vdW-DF2, if a metal atom can join or leave the film with one halogen, as at a kink": "none"}}